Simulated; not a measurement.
{"formula": "Mg2CuAu9", "space_group": "P4/mmm", "property": "electric field gradients and quadrupole couplings", "method": {"name": "r²SCAN", "program": "dft", "known_error": "These runs use's own PAW data, which differ from the ground state's."}, "notes": ["The gradients are for atoms at rest. Vzz is the tensor's principal value of largest size. A coupling is the size of eQVzz/h, for the isotope's tabulated quadrupole moment Q (Stone, IAEA, INDC(NDS)-0833, 2021). A site's number counts its element's sites in the structure's order.", "Spin–orbit coupling is left out, which can move the gradients at and beside Au. In our tests it moved some heavy elements' by next to nothing, and Bi's in Bi₂Se₃ by over half."], "caution": "Some of these results are doubtful; see the notes after them.", "structure": {"cell": {"a": 4.07, "c": 12.231}, "sites": [["Mg", "2g", 0, 0, 0.3291], ["Cu", "1a", 0, 0, 0], ["Au", "1c", 0.5, 0.5, 0], ["Au", "2e", 0, 0.5, 0.5], ["Au", "2h", 0.5, 0.5, 0.3304], ["Au", "4i", 0, 0.5, 0.1616]], "relaxed_in": "r²SCAN", "starting_structure": "a calculated one from the Alexandria database"}, "values": {"sites": {"Mg": {"Vzz_1e21_V_per_m2": 0.02}, "Cu": {"Vzz_1e21_V_per_m2": null}, "Au1": {"Vzz_1e21_V_per_m2": -4.7, "asymmetry": 0.0, "Vzz_axis": "along c", "isotope": "197Au", "quadrupole_coupling_size_MHz": 62.2, "highest_NQR_line_MHz": 31.1}, "Au2": {"Vzz_1e21_V_per_m2": -8.13, "asymmetry": 0.11, "Vzz_axis": "at right angles to c", "isotope": "197Au", "quadrupole_coupling_size_MHz": 107, "highest_NQR_line_MHz": 53.8}, "Au3": {"Vzz_1e21_V_per_m2": -9.72, "asymmetry": 0.0, "Vzz_axis": "along c", "isotope": "197Au", "quadrupole_coupling_size_MHz": 129, "highest_NQR_line_MHz": 64.3}, "Au4": {"Vzz_1e21_V_per_m2": -7.22, "asymmetry": 0.04, "Vzz_axis": "at right angles to c", "isotope": "197Au", "quadrupole_coupling_size_MHz": 95.5, "highest_NQR_line_MHz": 47.8}}}, "ground_state": {"method": "r²SCAN", "program": "dft", "energy_above_hull_meV_per_atom": 19, "magnetic_order": "none"}, "notes_on_the_results": {"notes": ["In 10²¹ V/m², Vzz comes out as +0.15 (asymmetry 0.00) at Cu. That isn't given as a value, since it changes much with the k-points.", "At Au2, a coarser mesh of k-points changes the gradient by 16%.", "At Au3, a coarser mesh of k-points changes the gradient by 7%.", "At Au4, a coarser mesh of k-points changes the gradient by 10%.", "By Löwdin's projections in the DFT code, Au2's d orbitals hold 9.78 electrons, and dxy + dx²−y² − (dxz + dyz)/2 − dz² is +0.02, with z along the axis of Vzz; Au3's d orbitals hold 9.79 electrons, and dxy + dx²−y² − (dxz + dyz)/2 − dz² is +0.02, with z along the axis of Vzz; Au4's d orbitals hold 9.78 electrons, and dxy + dx²−y² − (dxz + dyz)/2 − dz² is +0.02, with z along the axis of Vzz. These counts move charge from anions to cations, so they compare only between sites with like neighbours, and to about 0.03 electron. A positive imbalance makes Vzz more positive, but uneven p orbitals, which aren't counted, often outweigh it.", "The gradient at Au1, Au2, Au3 and Au4 is less sure than the known error says. Those of linear gold(I) were 11 to 38% too small, and those of square-planar gold(III) up to 1.9 mm/s off, most of all where the measured one is near zero.", "At Mg, a coarser mesh of k-points may change the gradient by up to a quarter, or by 0.04 × 10²¹ V/m² where it is small.", "At Mg the asymmetry comes out as 0.00, and 25Mg's coupling and highest NQR line as 0.112 and 0.034 MHz. Only Vzz is given as a value, and it shows only that the gradient is near zero, since in a metal so small a one may be mostly the k-mesh's noise."]}, "run_times": {"this_property": ["r²SCAN single point with electric field gradients (12 atoms, 968 k-points): 60 s on 4 vCPUs (Intel Xeon).", "r²SCAN single point with electric field gradients on a coarser k-mesh as a check (12 atoms, 432 k-points): 50 s on 4 vCPUs (Intel Xeon).", "r²SCAN single point (12 atoms, 432 k-points): 21 s on 4 vCPUs (AMD EPYC).", "Together these used 8.7 vCPU-minutes."]}}